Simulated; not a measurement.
{"formula": "Mg2TeSe", "space_group": "Cm", "property": "point defect", "of": {"defect": "F on Te's site", "site": ["Te", "2a", 0.4294, 0, 0.7971]}, "method": {"name": "DD-RSH-CAM supercell at one k-point, with the atoms held where r²SCAN+rVV10 left them after a search in PBEsol, and corrected for its size", "program": "VASP 6.6.1, with our DFT code for the band gap and the permittivities, and pydefect 0.10.1 for the correction", "known_error": "Seventeen donors' levels were 0.19 eV from measured ones on average, but the six deeper than 0.1 eV were 0.4 off and the worst 1.7."}, "notes": ["Charges from +1 to −1 were calculated, in a supercell of 48 atoms whose images lie 11.5 Å apart. There, at one mean-value k-point, away from Γ, VASP relaxed twelve defect structures with PBEsol, and then, with r²SCAN+rVV10, the best at each charge that the defect held. A relaxation stops, often at its first step in the second functional, once it is predicted to gain under 4 meV more in the first or 8 meV in the second, and that gain is counted. One that runs out of steps may have up to 50 meV left. The size correction (after Kumagai and Oba) uses a static permittivity of 7.0 to 7.1 by axis. Of two sites it is on the one that is lowest at a charge of +1, by 0.03 eV in PBEsol. Its other charges were started only there, and on another site its levels may differ.", "Only the nearest neighbours are listed, so longer bonds may be left out.", "The remaining notes are on the crystal's structure and ground state.", "The gap in r²SCAN+rVV10 is typically 20 to 30% too narrow, by our tests.", "With spin–orbit coupling a gap in r²SCAN+rVV10 is usually too narrow, so it needn't be nearer the real one than the gap without."], "caution": "Some of these results are doubtful; see the notes after them.", "values": {"host_band_gap_eV": 3.75, "stable_charges": [1, 0, -1], "transition_levels": [{"charges": "+1/0", "above_valence_band_eV": 2.95, "below_conduction_band_eV": 0.8}, {"charges": "0/-1", "above_valence_band_eV": 2.96, "below_conduction_band_eV": 0.79}]}, "structure": {"cell": {"a": 14.476, "b": 4.377, "c": 7.567, "beta": 100.3}, "sites": [["Mg", "2a", 0, 0, 0], ["Mg", "2a", 0.2345, 0, 0.7426], ["Mg", "2a", 0.4795, 0, 0.4596], ["Mg", "2a", 0.7451, 0, 0.2121], ["Te", "2a", 0.4294, 0, 0.7971], ["Te", "2a", 0.6741, 0, 0.5307], ["Se", "2a", 0.1814, 0, 0.0488], ["Se", "2a", 0.9257, 0, 0.2862]], "relaxed_in": "r²SCAN+rVV10", "starting_structure": "a calculated one from the Alexandria database"}, "ground_state": {"method": "r²SCAN+rVV10", "program": "our DFT code", "energy_above_hull_meV_per_atom": 26, "magnetic_order": "none"}, "notes_on_the_results": {"notes": ["VASP then ran DD-RSH-CAM on three of the defect's structures and on the perfect cell, with the atoms held. Those are the states that were stable in r²SCAN or might become so, and the hybrid hasn't tested any other charge. The valence-band top is the perfect cell's highest level, moved by r²SCAN's step from its k-point to the true top, and the gap of 3.7 eV is DD-RSH-CAM's by our DFT code. These values leave out spin–orbit coupling, which narrows the ground state's gap by 0.10 eV. DD-RSH-CAM's share of exact exchange falls from 100% at short range to 21% at long range, which is the inverse of the crystal's electronic permittivity, and is half way between at 0.4 Å.", "As the Fermi level rises through the gap, the defect's charge goes from +1 to 0, then −1. (+1/0) lies 2.95 eV above the valence-band top and 0.80 eV below the conduction-band bottom. (0/−1) lies 2.96 eV above the valence-band top and 0.79 eV below the conduction-band bottom.", "Counting from the valence-band top, the study from r²SCAN+rVV10's energies, in HSE06's gap of 3.0 eV, has (+1/0) at 2.29 eV; (0/−1) at 2.52 eV. That puts (+1/0) 0.72 eV and (0/−1) 0.49 eV below HSE06's conduction-band bottom.", "At a charge of +1, it has 2 Mg at 1.92 Å, where Te had 4 Mg at 2.77 Å (of which 2 Mg are now 4.15 to 4.33 Å away), and lies 1.1 Å off the site, and one Mg atom has moved 0.8 Å away from the defect's site. At a charge of 0, with one unpaired electron and 58% of the atoms' spin on two Mg and two Te, it has 2 Mg at 1.91 Å, where Te had 4 Mg at 2.77 Å (of which 2 Mg are now 3.50 to 3.57 Å away), and lies 1.3 Å off the site. At a charge of −1, it has 2 Mg at 1.87 to 1.91 Å, where Te had 4 Mg at 2.77 Å (of which 2 Mg are now 3.46 Å away), and lies 1.5 Å off the site, and 3 Mg atoms have moved 0.6 to 0.7 Å towards the defect's site.", "The charge 0 is stable by only 0.01 eV, which is within this method's error, so it may not be stable at all.", "Another form of this crystal is 3 meV per atom lower, so this one may be unstable to a distortion that this supercell can't hold."]}, "run_times": {"this_property": ["Our DFT code, r²SCAN DFPT permittivity and Born charges with their ground state (8 atoms, 72 k-points, further k-points of its own for the field's response): 25 s on 16 vCPUs (AMD EPYC).", "Our DFT code, RPA@r²SCAN dielectric matrix at one q-point with its ground state (8 atoms, 3 k-points, 984 empty bands, 150 eV screening cutoff): 13 s on 16 vCPUs (AMD EPYC).", "Our DFT code, DD-RSH-CAM single point (8 atoms, 48 k-points): 38 s on 16 vCPUs (AMD EPYC).", "Our DFT code, DD-RSH-CAM's screened stand-in single point with band energies (8 atoms, 48 k-points, bands at 1 k-point): 51 s on 16 vCPUs (AMD EPYC).", "Our DFT code, r²SCAN single point, 2 runs (8 atoms): 9 s (48 k-points) and 21 s (160 k-points) on 4 vCPUs (AMD EPYC).", "Our DFT code, r²SCAN single point with band energies, 3 runs (8 atoms, 48 k-points): from 12 s (bands at 16 k-points) to 26 s (bands at 97 k-points) on 4 vCPUs (AMD EPYC), summing to 50 s.", "Our DFT code, HSE06 single point with band energies (8 atoms, 48 k-points, bands at 1 k-point): 46 s on 16 vCPUs (AMD EPYC).", "Our DFT code, r²SCAN single point with band energies (8 atoms, 80 k-points, bands at 4 k-points): 24 s on 4 vCPUs (Intel Xeon).", "Our DFT code, r²SCAN DFPT Γ-point phonons, permittivity and Born charges with their ground state (8 atoms, 72 k-points, further k-points of its own for the field's response): 55 s on 16 vCPUs (Intel Xeon).", "pydefect, finite-size charge corrections, 13 runs: 2 to 3 s each on 4 vCPUs (AMD EPYC), summing to 28 s.", "Its runs, timed or not, include those on the perfect crystal, and the semilocal search for the defect's structures."]}}